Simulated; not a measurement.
{"formula": "Cu2AuF6", "space_group": "C2/c", "property": "relaxed structure and formation energy", "method": {"name": "r²SCAN", "program": "dft", "known_error": "On oxides and halides in our tests, it missed measured formation enthalpies by 0.07 eV per atom and volumes by 1% on average. Its competing phases and elements may have used any of our builds. Put on one zero, their energies agreed within 0.13 meV per atom in nine of ten, but about one magnetic run in fifty ended in another state."}, "notes": ["The values with spin–orbit coupling rest on a further run, with no atom moved and the spins started along c. All the others leave it out.", "The hull is built from a list of measured and predicted phases of these elements, in the same method. Most of those were relaxed by a learned potential and then loosely by DFT, which in a few left the potential's cell as it was.", "In our tests the cohesive energies of 22 transition metals missed by 0.4 eV per atom on average, and a compound carries its elements' errors in proportion.", "A label such as F1 counts that element's sites, in the structure's order.", "The formation energy is relative to fcc Cu, fcc Au and F₂ molecules.", "Our list of phases has no other structure of this formula, so none was compared.", "With spin–orbit coupling a gap in r²SCAN is usually too narrow, so it needn't be nearer the real one than the gap without.", "r²SCAN can choose the wrong magnetic order, or give one to a crystal that really has none."], "caution": "Some of these results are doubtful; see the notes after them.", "values": {"formation_energy_eV_per_atom": -1.461, "energy_above_hull_meV_per_atom": 116, "cohesive_energy_eV_per_atom": 3.29, "band_gap_eV": 1.25, "gap_is_direct": false, "least_direct_gap_eV": 1.27, "density_g_per_cm3": 5.72, "volume_Å3_per_atom": 14.14, "magnetic_order": "antiferromagnetic", "kind_of_order_is_decided_in_this_method": true, "net_moment_μB_per_formula_unit": 0.0, "formation_energy_with_spin_orbit_eV_per_atom": -1.463, "band_gap_with_spin_orbit_eV": 1.1, "dimensions_of_bonding": 3, "is_polar": false, "nearest_neighbours_Å": {"Cu–F": 1.86, "Au–F": 2.09}, "neighbours": {"Cu": "5 F (4 at 1.86 to 1.93 and 1 at 2.49 Å)", "Au": "6 F (2 at 2.09, 2 at 2.10 and 2 at 2.81 Å) [AuF₄ square, angles 87 to 96°]", "F1": "3 Cu (1 at 1.92, 1 at 1.93 and 1 at 2.49 Å, the nearest two 102° apart)", "F2": "1 Cu at 1.86 Å and 1 Au at 2.09 Å (Cu–F–Au 131°)", "F3": "1 Cu at 1.87 Å and 2 Au at 2.10 and 2.81 Å"}, "shortest_distances_of_other_pairs_Å": {"Cu–Cu": 2.98, "Au–Au": 3.55, "Cu–Au": 3.59}, "lowest_mixture_of_other_formulas": [{"formula": "CuAuF5", "space_group": "P-1", "share_of_atoms": 0.518, "formation_energy_eV_per_atom": -1.47, "structure_is_from": "the Materials Project"}, {"formula": "CuF2", "space_group": "P2_1/c", "share_of_atoms": 0.444, "formation_energy_eV_per_atom": -1.833, "structure_is_from": "the Materials Project"}, {"formula": "Au", "share_of_atoms": 0.037}], "energy_above_that_mixture_meV_per_atom": 116}, "structure": {"cell": {"a": 8.892, "b": 10.244, "c": 5.785, "beta": 104.96}, "sites": [["Cu", "8f", 0.1343, 0.0856, 0.1146], ["Au", "4e", 0, 0.3998, 0.25], ["F", "8f", 0.0876, 0.0926, 0.5213], ["F", "8f", 0.1558, 0.2638, 0.174], ["F", "8f", 0.159, 0.4518, 0.7271]], "relaxed_in": "r²SCAN", "before_relaxation": {"source": "a calculated one from the Alexandria database", "space_group": "C2/c", "cell": {"a": 9.381, "b": 10.051, "c": 6.294, "beta": 110.96}, "sites": [["Cu", "8f", 0.1292, 0.0929, 0.1275], ["Au", "4e", 0, 0.4219, 0.25], ["F", "8f", 0.0956, 0.0833, 0.4905], ["F", "8f", 0.1424, 0.2774, 0.1929], ["F", "8f", 0.1547, 0.4287, 0.7407]]}}, "notes_on_the_results": {"notes": ["DFT reaches this structure both by itself and after a learned potential has taken the relaxation's first steps. No distortion of lower symmetry was looked for, except any that an order of spins or orbitals brings, so the crystal may be unstable against one.", "Through its 5 F, Cu shares edges with 2 Cu, and corners with 2 Cu (Cu–F–Cu 99°) and 3 Au. Through its 6 F, Au shares edges with 2 Au, and corners with 6 Cu.", "The band gap is indirect, from the zone-boundary point k = (0, 0, 0.5) to the zone-boundary point k = (0, 1, 0). The least direct gap lies at the zone-boundary point k = (0, 0, 0.5). Here k is in the reciprocal axes of the conventional cell.", "Without a U, the gap in r²SCAN of a compound with moments on an open d shell can be several times too narrow."]}, "run_times": {"relaxation_and_ground_state": ["The learned potential PET-MAD, first guess at the structure, which DFT may not use (18 atoms): 15 s on 4 vCPUs (Intel Xeon).", "r²SCAN single point, 7 runs (18 atoms, spin-polarised): from 61 s (24 k-points, light settings) to 84 s (48 k-points) on 4 vCPUs (Intel Xeon), summing to 7.8 min.", "r²SCAN single point, 3 runs (spin-polarised, light settings): from 11 s to 18 s (both of those: 18 atoms, 75 k-points) on 16 vCPUs (AMD EPYC), summing to 42 s.", "r²SCAN relaxation, 8 runs (18 atoms, spin-polarised): from 7 s (40 k-points, 2 steps) to 52 s (196 k-points, 7 steps) on 16 vCPUs, summing to 3.3 min.", "r²SCAN single point, 16 runs (light settings): from 13 s (18 atoms, 24 k-points) to 45 s (36 atoms, 12 k-points, spin-polarised) on 4 vCPUs (Intel Xeon), summing to 7.8 min.", "r²SCAN single point, 7 runs (spin-polarised): from 6 s (36 atoms, 12 k-points, light settings) to 19 s (18 atoms, 196 k-points) on 16 vCPUs (AMD EPYC), summing to 77 s.", "r²SCAN single point with band energies, 2 runs (18 atoms, 196 k-points, spin-polarised): 21 s (bands at 21 k-points) and 26 s (bands at 65 k-points) on 16 vCPUs (AMD EPYC).", "r²SCAN single point with band energies (18 atoms, 24 k-points, bands at 11 k-points, spin-polarised): 45 s on 4 vCPUs (Intel Xeon).", "r²SCAN+SOC single point with band energies, 2 runs (18 atoms, 24 k-points): 29 s (bands at 11 k-points) and 76 s (with a search for the band edges over many further k-points) on 16 vCPUs (Intel Xeon).", "Together these used 3.2 vCPU-hours."]}}